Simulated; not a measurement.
{"formula": "MgIrIn4", "space_group": "Pmma", "property": "plasma frequency and Fermi velocity", "method": {"name": "r²SCAN", "program": "The DFT code and BoltzTraP2 26.3.1", "known_error": "In our tests on 28 metals, its plasma frequencies missed the measured ones by 13% in the median and were mostly too high, most of all in the magnets Fe and FeSn, at 1.7 and 2.6 times the measured."}, "notes": ["BoltzTraP2 interpolated the bands from 924 irreducible k-points. The sums over the Fermi surface are at 300 K, without spin–orbit coupling. The plasma frequency is Drude's, unscreened. All electrons are taken to have one mean free path λ, which isn't calculated. Correlations that make electrons heavier are left out."], "values": {"plasma_frequency_eV": 4.06, "rms_fermi_velocity_1e5_m_per_s": 6.83, "resistivity_times_mean_free_path_1e-16_ohm_m2": 21.9, "lowest_plasma_frequency_eV": 3.62, "highest_plasma_frequency_eV": 4.77, "resistivity_times_mean_free_path_along_best_axis_1e-16_ohm_m2": 16.2, "resistivity_times_mean_free_path_along_worst_axis_1e-16_ohm_m2": 28.6}, "structure": {"cell": {"a": 8.92, "b": 4.164, "c": 7.2}, "sites": [["Mg", "2e", 0.25, 0, 0.4318], ["Ir", "2e", 0.25, 0, 0.8025], ["In", "2a", 0, 0, 0], ["In", "2f", 0.25, 0.5, 0.0898], ["In", "4j", 0.0657, 0.5, 0.6826]], "relaxed_in": "r²SCAN", "starting_structure": "a guess, made by putting other elements into another crystal's structure, and relaxing or resizing it with learned potentials"}, "ground_state": {"method": "r²SCAN", "program": "dft", "energy_above_hull_meV_per_atom": 28, "magnetic_order": "none"}, "notes_on_the_results": {"notes": ["The plasma frequency is 4.77 eV along b, 3.69 along c and 3.62 along a, with a root mean square of 4.06. On their own k-mesh, these sums have 0.30 states per eV and atom at the Fermi level.", "The resistivity times λ is 16.2 × 10⁻¹⁶ Ω m² along b, 24.8 along c and 28.6 along a, with a harmonic mean of 21.9.", "The remaining notes are on the crystal's structure and ground state.", "The crystal lies 28 meV per atom above another structure of this formula, one from OQMD in space group I4/mcm."]}, "run_times": {"this_property": ["r²SCAN single point with band energies, 7 runs (12 atoms, 168 k-points): from 13 s (bands at 320 k-points) to 77 s (bands at 924 k-points) on 16 vCPUs, summing to 3.3 min.", "BoltzTraP2, band interpolation and Boltzmann transport, 4 runs (12 atoms): from 5 s (6 bands, 60 irreducible k-points) to 10 s (7 bands, 924 irreducible k-points) on 4 vCPUs (AMD EPYC), summing to 27 s.", "Together these used 55 vCPU-minutes."]}}